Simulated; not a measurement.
{"material": "amorphous SiO₂/largely crystalline HfO₂ with an oxide layer of 75% Ge and 25% Mg", "family": "dipole layers between amorphous silica and largely crystalline hafnia", "design": {"dopant": "Mg", "codopant": "Ge", "share": 75}, "added_cations_1e14_per_cm2": {"Ge": 5.44, "Mg": 1.81}, "method": "Learned potentials made this structure. NEP89 quenched the two films, and PET-MAD relaxed them, and then, with every mass set to 25 u, melted the middle of the stack at 5000 K, held it at 3200 K for 4.5 ps, cooled it to 1400 K in 9 ps and then to 100 K, and relaxed it. r²SCAN at 500 eV (PAW, Γ point, dipole correction) then relaxed it for up to 12 steps, towards 0.12 eV/Å. Atoms tagged 0 stayed where the potentials put them, and those tagged 2 moved as one body. The undoped stacks' and crystalline oxides' values were calculated beforehand in the DFT code, with the same PAW files. A threshold shift is the vacuum step of a blank, which is the same stack with a layer of HfO₂, less this stack's.", "check_against_measurements": "This method missed its check: for six elements, differences between mean shifts were 0.32 V off, where 0.25 was allowed and predicting no change gives 0.44. That supports a large change's direction, and not its size. The other quantities are unchecked. No measured shift was compared for Ge.", "limits": "There is no silicon channel, gate metal or fixed charge, and the layer was put at the interface by hand. The potentials have no explicit long-range electrostatics. PET-MAD's energies favour large dipoles more than r²SCAN's do, so it probably exaggerates differences between layers. The slab's free faces can set its gap. The melt's height is fixed by an assumed volume for each oxide, which the added thickness mostly repeats.", "note": "This is one small glass. Its step scatters from glass to glass by 0.6 to 1.2 V, depending on the layer, so only the mean of many is a prediction. A state's shares are as the DFT code divides it among the atoms, and another division would give other shares.", "zero_of_the_shifts": "The blank only adds HfO₂ to HfO₂, which should shift nothing, yet its vacuum step lies 0.26 ± 0.05 V from that of the stack with no layer, for an unknown cause. So the zero of these shifts is unsure by about that much, and those from the blank were mostly more negative than the measured ones. This layer's mean shift is negative from the blank and positive from the stack with no layer, so the calculation doesn't show which way it moves a threshold.", "threshold_shift_of_all_cells_V": {"mean": -0.193, "standard_error": 0.07, "cells": 127, "mean_from_the_stack_with_no_layer": 0.063}, "r2SCAN": {"vacuum_step_hafnia_less_silica_eV": -0.586, "slab_gap_eV": 3.825, "highest_filled_state_shares": {"Si": 0.0, "O": 0.95, "Hf": 0.05, "Mg": 0.0, "Ge": 0.0}, "lowest_empty_state_shares": {"Si": 0.09, "O": 0.63, "Hf": 0.04, "Mg": 0.06, "Ge": 0.18}, "threshold_shift_V": -0.832, "largest_force_left_eV_per_angstrom": 0.07, "dopants": {"Ge": {"effective_coordination_number": 4.22, "oxygen_bond_angstrom": 1.767, "share_of_its_oxygens_on_Si": 0.46, "share_of_its_oxygens_on_Hf": 0.54}, "Mg": {"effective_coordination_number": 3.96, "oxygen_bond_angstrom": 1.979, "share_of_its_oxygens_on_Si": 0.67, "share_of_its_oxygens_on_Hf": 0.56}}, "Si_O_Si_bridges": 39, "oxygens_on_one_Si": 18, "O_O_bonds": 0}, "structure_from_the_learned_potentials": {"cell_angstrom": [10.5, 10.5, 29.0], "elements": "Si O O Si Si Si Si O O Si Si O Si O O O O O O Si O O Si O O O O Si O Si O Si O O O O O O Si O O O Si O Si O Si Si O Si O Si Si O O Si O O O O O O O Si O Si O O O O O O O O O Hf Hf Hf O O O Hf O Hf O Hf O Hf Hf Hf O O O Hf O O Hf Hf O O Hf Hf O O O Hf O O Hf O O Hf O O O O O Hf Hf O O Hf O O Hf O O Hf Hf O O O O O O O O O O O Hf O O O Mg O O O O O O O Mg O Ge O Ge O O Ge O Ge Ge Ge O O", "tags": "0001100000110101011101100110010111110111010011111000110111100100101010101212122222122221221121121121212111221112112121221122122221112112112111221111111111111111111111", "positions_angstrom": [[0.76, 0.581, 6.045], [4.452, 4.374, 8.211], [8.65, 3.185, 6.934], [1.567, 3.051, 12.537], [9.781, 4.26, 10.748], [4.683, 7.5, 6.745], [5.706, 1.906, 6.138], [0.191, 9.733, 6.752], [2.17, 0.05, 5.393], [8.631, 1.666, 6.345], [5.769, 9.641, 11.147], [3.404, 7.318, 10.842], [9.533, 9.768, 7.894], [8.916, 9.12, 14.108], [4.379, 6.017, 6.132], [0.493, 3.316, 11.309], [1.183, 1.844, 6.971], [1.298, 0.091, 11.234], [9.476, 0.455, 12.467], [6.563, 2.365, 14.867], [5.341, 3.475, 5.873], [5.449, 10.012, 9.602], [6.845, 3.934, 12.247], [3.704, 10.429, 7.648], [3.813, 7.754, 8.101], [0.988, 1.798, 13.357], [10.333, 5.715, 11.199], [9.352, 4.511, 7.538], [2.787, 3.875, 6.234], [1.878, 4.392, 15.211], [4.206, 8.718, 5.754], [9.835, 5.752, 16.652], [10.113, 10.04, 9.352], [8.753, 6.518, 15.681], [8.815, 4.69, 17.405], [6.896, 3.684, 13.849], [7.197, 1.58, 5.595], [7.208, 10.232, 11.551], [3.116, 4.541, 9.149], [4.637, 10.028, 12.255], [8.646, 0.603, 7.588], [3.757, 4.295, 10.606], [1.56, 3.396, 7.182], [2.054, 3.38, 8.727], [2.86, 7.423, 9.373], [1.673, 4.294, 13.578], [10.037, 7.033, 12.029], [0.563, 0.413, 12.661], [1.75, 8.613, 9.32], [7.62, 7.162, 7.893], [9.89, 1.242, 5.352], [4.726, 0.668, 8.678], [4.213, 2.773, 11.04], [3.048, 2.506, 12.124], [8.622, 8.436, 7.89], [0.739, 9.398, 10.285], [7.286, 6.674, 9.422], [4.14, 1.676, 9.85], [6.618, 9.278, 14.114], [9.582, 4.357, 9.134], [0.354, 4.46, 6.903], [0.009, 8.337, 11.258], [4.675, 0.869, 5.418], [4.265, 4.461, 6.587], [6.983, 2.359, 16.435], [3.661, 10.243, 6.023], [2.301, 5.92, 8.988], [8.454, 5.859, 7.309], [0.236, 7.07, 13.499], [5.608, 1.663, 7.755], [6.202, 5.478, 11.934], [6.298, 7.531, 7.006], [4.352, 2.918, 17.741], [6.56, 1.592, 23.646], [2.319, 1.65, 19.505], [5.122, 1.59, 22.12], [3.458, 1.21, 16.268], [10.378, 5.086, 22.116], [6.234, 10.339, 21.833], [9.005, 5.085, 23.584], [3.708, 6.846, 21.64], [10.372, 1.59, 22.117], [3.876, 10.266, 15.004], [5.12, 8.592, 22.126], [3.706, 10.344, 21.637], [7.707, 10.339, 23.218], [8.966, 3.33, 21.632], [3.36, 6.676, 19.603], [7.71, 6.838, 23.218], [7.711, 3.335, 23.216], [0.541, 5.038, 15.853], [9.751, 5.103, 20.01], [3.749, 8.596, 23.598], [9.097, 3.269, 19.346], [2.413, 2.98, 15.809], [8.96, 6.84, 21.633], [3.546, 10.385, 19.465], [8.62, 10.19, 19.491], [1.308, 8.591, 23.645], [8.376, 8.497, 17.714], [2.457, 6.84, 23.222], [6.203, 1.72, 18.306], [6.243, 3.339, 21.825], [2.34, 5.047, 19.175], [7.606, 8.472, 20.079], [3.526, 3.473, 19.53], [0.994, 3.338, 21.825], [6.566, 5.086, 23.646], [7.942, 8.296, 15.813], [6.847, 10.286, 18.356], [4.532, 7.013, 18.076], [2.459, 3.338, 23.219], [4.9, 1.595, 19.987], [10.225, 8.531, 19.887], [0.986, 6.84, 21.832], [6.012, 8.124, 16.395], [0.984, 10.341, 21.831], [8.993, 6.969, 19.515], [2.455, 10.341, 23.222], [9.001, 8.59, 23.588], [4.927, 2.321, 15.004], [6.256, 8.311, 18.518], [3.75, 1.591, 23.594], [3.716, 3.337, 21.636], [4.088, 7.135, 16.105], [6.235, 6.841, 21.834], [1.314, 5.088, 23.645], [10.371, 8.591, 22.118], [5.126, 5.088, 22.121], [4.529, 0.316, 17.738], [5.854, 5.235, 16.374], [2.436, 7.989, 16.598], [8.957, 10.341, 21.631], [4.721, 5.092, 20.046], [4.861, 8.768, 19.97], [6.561, 8.589, 23.648], [10.23, 1.554, 20.066], [8.412, 7.12, 12.186], [1.308, 1.594, 23.646], [7.849, 1.606, 19.536], [0.887, 8.689, 17.803], [7.371, 1.223, 14.073], [3.754, 5.089, 23.59], [9.0, 1.585, 23.591], [4.437, 6.785, 12.264], [7.162, 6.4, 18.65], [10.374, 8.654, 16.015], [0.024, 2.808, 17.954], [4.348, 7.69, 14.031], [10.423, 6.742, 17.847], [2.382, 8.638, 19.252], [8.309, 3.961, 11.482], [4.459, 3.94, 16.066], [10.212, 10.41, 18.177], [0.781, 1.35, 18.53], [1.173, 9.793, 13.69], [4.865, 9.397, 13.905], [5.881, 7.999, 11.383], [1.938, 0.346, 17.387], [7.106, 6.793, 11.121], [6.997, 3.683, 18.783], [0.133, 8.605, 14.342], [7.94, 10.356, 13.157], [7.011, 4.976, 17.615], [3.197, 5.371, 15.489], [5.744, 2.907, 11.605]]}, "structure_after_r2SCAN": {"cell_angstrom": [10.5, 10.5, 29.0], "elements": "Si O O Si Si Si Si O O Si Si O Si O O O O O O Si O O Si O O O O Si O Si O Si O O O O O O Si O O O Si O Si O Si Si O Si O Si Si O O Si O O O O O O O Si O Si O O O O O O O O O Hf Hf Hf O O O Hf O Hf O Hf O Hf Hf Hf O O O Hf O O Hf Hf O O Hf Hf O O O Hf O O Hf O O Hf O O O O O Hf Hf O O Hf O O Hf O O Hf Hf O O O O O O O O O O O Hf O O O Mg O O O O O O O Mg O Ge O Ge O O Ge O Ge Ge Ge O O", "tags": "0001100000110101011101100110010111110111010011111000110111100100101010101212122222122221221121121121212111221112112121221122122221112112112111221111111111111111111111", "positions_angstrom": [[0.76, 0.581, 6.045], [4.452, 4.374, 8.211], [8.65, 3.185, 6.934], [1.541, 2.988, 12.471], [9.776, 4.204, 10.734], [4.683, 7.5, 6.745], [5.706, 1.906, 6.138], [0.191, 9.733, 6.752], [2.17, 0.05, 5.393], [8.631, 1.666, 6.345], [5.785, 9.604, 11.082], [3.337, 7.353, 10.816], [9.533, 9.768, 7.894], [8.911, 9.053, 13.959], [4.379, 6.017, 6.132], [0.47, 3.215, 11.24], [1.183, 1.844, 6.971], [1.358, 0.021, 11.176], [9.522, 0.386, 12.343], [6.568, 2.307, 14.73], [5.341, 3.475, 5.873], [5.463, 9.998, 9.547], [6.838, 3.911, 12.199], [3.704, 10.429, 7.648], [3.813, 7.754, 8.101], [0.989, 1.736, 13.304], [10.36, 5.633, 11.211], [9.352, 4.511, 7.538], [2.787, 3.875, 6.234], [1.832, 4.349, 15.085], [4.206, 8.718, 5.754], [9.776, 5.706, 16.486], [10.1, 10.047, 9.351], [8.737, 6.486, 15.484], [8.728, 4.664, 17.229], [6.865, 3.692, 13.798], [7.197, 1.58, 5.595], [7.256, 10.134, 11.439], [3.115, 4.54, 9.146], [4.67, 10.043, 12.177], [8.646, 0.603, 7.588], [3.746, 4.292, 10.608], [1.56, 3.396, 7.182], [2.054, 3.38, 8.727], [2.824, 7.421, 9.336], [1.619, 4.269, 13.455], [10.053, 6.978, 11.986], [0.598, 0.354, 12.587], [1.698, 8.582, 9.216], [7.62, 7.162, 7.893], [9.89, 1.242, 5.352], [4.726, 0.668, 8.678], [4.205, 2.757, 11.02], [3.036, 2.466, 12.084], [8.622, 8.436, 7.89], [0.737, 9.357, 10.238], [7.275, 6.657, 9.4], [4.125, 1.666, 9.83], [6.618, 9.327, 14.046], [9.582, 4.357, 9.134], [0.354, 4.46, 6.903], [0.013, 8.266, 11.178], [4.675, 0.869, 5.418], [4.265, 4.461, 6.587], [6.984, 2.263, 16.29], [3.661, 10.243, 6.023], [2.296, 5.908, 8.96], [8.454, 5.859, 7.309], [0.266, 7.033, 13.442], [5.608, 1.663, 7.755], [6.193, 5.446, 11.872], [6.298, 7.531, 7.006], [4.307, 2.823, 17.536], [6.492, 1.56, 23.453], [2.262, 1.633, 19.331], [5.054, 1.559, 21.927], [3.427, 1.154, 16.137], [10.31, 5.054, 21.923], [6.167, 10.308, 21.64], [8.937, 5.053, 23.391], [3.641, 6.814, 21.448], [10.304, 1.558, 21.924], [3.84, 10.179, 14.91], [5.052, 8.56, 21.933], [3.639, 10.312, 21.445], [7.64, 10.307, 23.025], [8.899, 3.299, 21.44], [3.29, 6.607, 19.418], [7.642, 6.807, 23.026], [7.643, 3.304, 23.023], [0.485, 4.963, 15.723], [9.694, 5.06, 19.815], [3.681, 8.564, 23.405], [9.03, 3.23, 19.164], [2.387, 2.931, 15.648], [8.892, 6.809, 21.441], [3.474, 10.339, 19.289], [8.575, 10.15, 19.316], [1.24, 8.559, 23.452], [8.346, 8.385, 17.574], [2.39, 6.809, 23.03], [6.17, 1.644, 18.138], [6.176, 3.307, 21.632], [2.301, 4.981, 18.933], [7.549, 8.449, 19.907], [3.49, 3.418, 19.336], [0.926, 3.306, 21.632], [6.498, 5.055, 23.453], [7.918, 8.259, 15.677], [6.86, 10.234, 18.108], [4.475, 6.997, 17.92], [2.392, 3.306, 23.026], [4.847, 1.563, 19.8], [10.172, 8.487, 19.697], [0.919, 6.808, 21.639], [5.983, 8.052, 16.233], [0.917, 10.31, 21.639], [8.923, 6.925, 19.331], [2.388, 10.31, 23.029], [8.933, 8.559, 23.396], [4.932, 2.221, 14.841], [6.201, 8.286, 18.348], [3.683, 1.559, 23.402], [3.648, 3.305, 21.444], [4.039, 7.086, 15.957], [6.168, 6.81, 21.642], [1.246, 5.056, 23.452], [10.304, 8.559, 21.925], [5.059, 5.056, 21.929], [4.502, 0.239, 17.586], [5.767, 5.185, 16.233], [2.368, 7.905, 16.448], [8.889, 10.309, 21.438], [4.661, 5.048, 19.844], [4.819, 8.773, 19.789], [6.493, 8.558, 23.456], [10.178, 1.533, 19.874], [8.425, 7.06, 12.14], [1.24, 1.562, 23.454], [7.79, 1.554, 19.381], [0.823, 8.637, 17.684], [7.434, 1.27, 13.849], [3.686, 5.058, 23.398], [8.933, 1.554, 23.398], [4.401, 6.716, 12.174], [7.078, 6.351, 18.515], [10.308, 8.675, 15.911], [-0.056, 2.757, 17.747], [4.363, 7.656, 13.902], [10.37, 6.686, 17.676], [2.331, 8.574, 19.101], [8.299, 3.919, 11.445], [4.415, 3.862, 15.87], [10.16, 10.376, 18.003], [0.726, 1.321, 18.347], [1.196, 9.731, 13.611], [4.868, 9.365, 13.809], [5.854, 7.96, 11.325], [1.919, 0.279, 17.269], [7.102, 6.774, 11.097], [6.931, 3.626, 18.616], [0.128, 8.573, 14.257], [7.976, 10.326, 13.041], [6.928, 4.941, 17.472], [3.153, 5.324, 15.327], [5.738, 2.883, 11.56]]}, "run_times": ["melt and quench of 2 cells with the learned potential PET-MAD, 64 runs (166 atoms): 1,960 to 6,501 s each on 4 vCPUs (AMD EPYC, Intel Xeon).", "r²SCAN relaxation, 128 runs (166 atoms): 92 to 930 s each on 16 vCPUs (AMD EPYC, Intel Xeon).", "HSE06 single point, 4 runs (166 atoms): 463 to 975 s each on 16 vCPUs (AMD EPYC, Intel Xeon)."]}